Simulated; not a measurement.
{"formula": "Tl2BeBr4", "space_group": "P2_1/m", "property": "relaxed structure and formation energy", "method": {"name": "r²SCAN+rVV10", "program": "our DFT code"}, "notes": ["A learned potential took the relaxation's first steps, and DFT finished it. No distortion of lower symmetry was looked for, except any that an order of spins or orbitals brings, so the crystal may be unstable against one.", "The values with spin–orbit coupling rest on a further run, with no atom moved. All the others leave it out. In our tests on six compounds, our DFT code and VASP differed by 0.01 eV per atom on average in the coupling's effect on the formation energy.", "The hull is built from a list of measured and predicted phases of these elements, in the same method. Most of those were relaxed by a learned potential and then loosely by DFT, which in a few left the potential's cell as it was.", "Without spin–orbit coupling, which lowers free atoms of Tl, Pb, Bi and Po, the cohesive energy is too high.", "A label such as Tl1 counts that element's sites, in the structure's order.", "The formation energy is relative to hcp Tl, hcp Be and solid Br₂.", "Without spin–orbit coupling, the gap in r²SCAN+rVV10 of a halide of Tl or Pb is typically about 10% too narrow.", "With spin–orbit coupling a gap in r²SCAN+rVV10 is usually too narrow, so it needn't be nearer the real one than the gap without."], "structure": {"cell": {"a": 6.712, "b": 7.054, "c": 9.334, "beta": 109.79}, "sites": [["Tl", "2e", 0.198, 0.25, 0.0308], ["Tl", "2e", 0.3166, 0.25, 0.5953], ["Be", "2e", 0.8187, 0.25, 0.2253], ["Br", "2e", 0.591, 0.25, 0.3455], ["Br", "2e", 0.6592, 0.25, 0.9749], ["Br", "4f", 0.0247, 0.0027, 0.2901]], "relaxed_in": "r²SCAN+rVV10", "before_relaxation": {"source": "a guess, made by putting other elements into another crystal's structure, and relaxing or resizing it with learned potentials", "space_group": "P2_1/m", "cell": {"a": 6.927, "b": 7.188, "c": 9.485, "beta": 109.25}, "sites": [["Tl", "2e", 0.1982, 0.25, 0.0332], ["Tl", "2e", 0.301, 0.25, 0.5836], ["Be", "2e", 0.8058, 0.25, 0.2201], ["Br", "2e", 0.5848, 0.25, 0.3396], ["Br", "2e", 0.6532, 0.25, 0.9764], ["Br", "4f", 0.0067, 0.0069, 0.2847]]}}, "values": {"formation_energy_eV_per_atom": -1.071, "energy_above_hull_meV_per_atom": 0, "cohesive_energy_eV_per_atom": 3.15, "band_gap_eV": 3.65, "gap_is_direct": false, "least_direct_gap_eV": 3.75, "density_g_per_cm3": 5.89, "volume_Å3_per_atom": 29.7, "magnetic_order": "none", "formation_energy_with_spin_orbit_eV_per_atom": -1.017, "band_gap_with_spin_orbit_eV": 3.32, "least_direct_gap_with_spin_orbit_eV": 3.41, "dimensions_of_bonding": 3, "is_polar": false, "nearest_neighbours_Å": {"Be–Br": 2.18, "Tl–Br": 3.22}, "neighbours": {"Tl1": "9 Br at 3.22 to 3.66 Å and 1 Be at 3.59 Å", "Tl2": "8 Br at 3.35 to 3.59 Å", "Be": "4 Br (3 at 2.18 and 1 at 2.22 Å) [BeBr₄ tetrahedron]", "Br1": "1 Be at 2.18 Å and 4 Tl (1 at 3.22, 1 at 3.43 and 2 at 3.59 Å)", "Br2": "1 Be at 2.22 Å and 5 Tl at 3.31 to 3.66 Å", "Br3": "1 Be at 2.18 Å and 4 Tl (2 at 3.35, 1 at 3.37 and 1 at 3.49 Å)"}, "lowest_mixture_of_other_formulas": [{"formula": "Tl3BeBr5", "space_group": "I4/mcm", "share_of_atoms": 0.643, "formation_energy_eV_per_atom": -1.044, "structure_is_by_analogy": true}, {"formula": "TlBeBr3", "space_group": "C2/m", "share_of_atoms": 0.357, "formation_energy_eV_per_atom": -1.091, "structure_is_from": "Alexandria"}], "energy_above_that_mixture_meV_per_atom": -10}, "notes_on_the_results": {"notes": ["Through its 9 Br, Tl1 shares faces with 4 Tl and 1 Be, edges with 4 Tl and 3 Be, and corners with 9 Tl. Through its 8 Br, Tl2 shares faces with 2 Tl, edges with 6 Tl and 3 Be, and corners with 7 Tl and 2 Be. Through its 4 Br, Be shares a face with 1 Tl, edges with 6 Tl, and corners with 2 Tl.", "An estimate puts this formula's other structure higher. It rests on a stored DFT result in our DFT code's r²SCAN, shifted by a fit to the scale of our DFT code's r²SCAN+rVV10. Only the shift depends on a structure that a learned potential relaxed.", "No moments survive from a start with parallel spins.", "The band gap is indirect, from a point near k = (0.46, 0, 0.11) to a point near k = (0.5, 0.37, 0). The least direct gap lies at a point near k = (0.5, 0.32, 0). Here k is in the reciprocal axes of the conventional cell."], "on_the_method": {"known_error": "On compounds with a large volume per atom in our tests, it missed measured formation enthalpies by 0.06 eV per atom and volumes by 1.7% on average. Its competing phases and elements may have used any of our builds. Put on one zero, their energies agreed within 0.13 meV per atom in nine of ten, but about one magnetic run in fifty ended in another state."}}, "run_times": {"relaxation_and_ground_state": ["The learned potential PET-MAD, first guess at the structure, which DFT may not use (14 atoms): 18 s on 4 vCPUs (AMD EPYC).", "Our DFT code, r²SCAN+rVV10 single point, 2 runs (14 atoms): 6 s (16 k-points) and 14 s (24 k-points, spin-polarised) on 4 vCPUs (AMD EPYC).", "Our DFT code, r²SCAN+rVV10 relaxation, 2 runs (14 atoms): 8 s (96 k-points, 2 steps) and 11 s (24 k-points, 7 steps) on 16 vCPUs (AMD EPYC).", "Our DFT code, r²SCAN+rVV10 single point with band energies, 2 runs (14 atoms, 24 k-points): 5 s (bands at 36 k-points) and 8 s (bands at 86 k-points) on 16 vCPUs (AMD EPYC).", "Our DFT code, r²SCAN+rVV10 single point with band energies (14 atoms, 24 k-points, bands at 10 k-points): 10 s on 4 vCPUs (AMD EPYC).", "Our DFT code, r²SCAN+rVV10+SOC single point with band energies, 2 runs (14 atoms, 16 k-points): 7 s (bands at 17 k-points) and 10 s (with a search for the band edges over many further k-points) on 16 vCPUs (AMD EPYC).", "Together these used 16 vCPU-minutes."]}}